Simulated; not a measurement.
{"formula": "BiOF", "space_group": "P4/nmm", "property": "surface energy and band edges", "of": {"face": "(1 0 1)", "termination": "F, with O at 0.49 Å beneath it as cut"}, "method": {"name": "r²SCAN on a slab, with HSE06 for the band edges that are marked so", "program": "dft", "known_error": "In our tests on ten faces, ionisation energies were on average 0.4 eV off in HSE06 and 0.8 in r²SCAN, and up to 1.1 and 1.7 too low (MgO), and seven faces' affinities 0.3 and 0.4 eV off on average, and up to 0.9 and 1.2; the surface energy is untested."}, "notes": ["The band edges are the crystal's own, and leave out the face's states in the gap.", "The cut breaks 14.7 Bi–F (2.78 Å) and 7.4 Bi–O (2.27 Å) bonds per nm², for the two new faces together.", "The slab is bare and stoichiometric. A learned potential (PET-OMat) chose its cut and starting positions, from which r²SCAN relaxed it, with its middle held. A reconstruction may have been missed.", "The remaining notes are on the crystal's structure and ground state.", "With spin–orbit coupling a gap in r²SCAN is usually too narrow, so it needn't be nearer the real one than the gap without."], "caution": "Some of these results are doubtful; see the notes after them.", "values": {"surface_energy_J_per_m2": 0.59, "ionisation_energy_eV": 7.0, "electron_affinity_eV": 3.23, "ionisation_energy_hse06_eV": 7.52, "electron_affinity_hse06_eV": 3.01, "gap_at_face_eV": 3.58, "filled_surface_states_above_valence_top_eV": 0.19, "tensile_surface_stress_averaged_over_directions_N_per_m": -0.6, "outer_atoms_move_out_from_slab_middle_A": {"F": -0.45}}, "structure": {"origin_choice": 2, "cell": {"a": 3.741, "c": 6.217}, "sites": [["Bi", "2c", 0.25, 0.25, 0.2077], ["O", "2a", 0.75, 0.25, 0], ["F", "2c", 0.25, 0.25, 0.6531]], "relaxed_in": "r²SCAN", "starting_structure": "a measured one from the Crystallography Open Database", "slab": {"atoms": 42, "thickness_A": 22.4, "surface_cell": {"a": 3.74, "b": 7.26, "gamma": 90.0}}}, "ground_state": {"method": "r²SCAN", "program": "dft", "energy_above_hull_meV_per_atom": 0, "magnetic_order": "none"}, "notes_on_the_results": {"notes": ["The surface stress isn't converged with thickness: a thinner slab gives -0.3 N/m.", "The values leave out spin–orbit coupling, which takes the crystal's gap from 3.77 to 3.30 eV, and can move both band edges.", "Another cut of this face gives 0.62 J/m².", "The remaining notes are on the crystal's structure and ground state.", "Without spin–orbit coupling, a wide gap in r²SCAN of an oxide of Bi is typically within about 10% of the measured edge of absorption."]}, "run_times": {"this_property": ["The learned potential PET-OMat, first guess at the structure, which DFT may not use (6 atoms): 13 s on 4 vCPUs (Intel Xeon).", "The learned potential PET-OMat, screening and relaxations of candidate slabs, 3 runs (at most 128 atoms): from 54 s (1 face) to 2.6 min (12 faces) on 16 vCPUs (AMD EPYC), summing to 4.6 min.", "r²SCAN relaxation in a fixed cell, 9 runs (cell with vacuum): from 8 s (24 atoms, 15 k-points, 5 steps) to 46 s (42 atoms, 15 k-points, 9 steps) on 16 vCPUs (AMD EPYC), summing to 3.9 min.", "r²SCAN single point, 12 runs: from 5 s (6 atoms, 144 k-points) to 45 s (30 atoms, 18 k-points, cell with vacuum) on 4 vCPUs (AMD EPYC), summing to 4.2 min.", "r²SCAN single point, 5 runs (cell with vacuum): from 12 s (24 atoms, 36 k-points) to 26 s (48 atoms, 12 k-points) on 16 vCPUs (AMD EPYC), summing to 93 s.", "r²SCAN single point with band energies, 4 runs (cell with vacuum): from 30 s (36 atoms, 24 k-points, bands at 26 k-points) to 41 s (42 atoms, 18 k-points, bands at 26 k-points) on 16 vCPUs (AMD EPYC), summing to 2.2 min.", "r²SCAN single point with band energies, 2 runs (6 atoms, bands at 1 k-point): 5 s (75 k-points) and 6 s (72 k-points) on 4 vCPUs (AMD EPYC).", "HSE06 single point with band energies (6 atoms, 75 k-points, bands at 2 k-points): 11 s on 16 vCPUs (AMD EPYC).", "HSE06 single point, 4 runs (cell with vacuum): from 1.8 min (18 atoms, 16 k-points) to 3.7 min (30 atoms, 8 k-points) on 16 vCPUs (AMD EPYC), summing to 10 min.", "Together these used 6.4 vCPU-hours.", "These runs were for 5 cuts of its faces together."]}}